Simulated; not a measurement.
{"formula": "Cu3RhF9", "space_group": "Cc", "property": "band gap and magnetic moments under pressure", "method": {"name": "r²SCAN, from cells of slightly less and more volume with the shape and atoms relaxed, at 0 K", "program": "dft", "known_error": "In our tests of r²SCAN on nine mostly stiff crystals without moments, the gap's dE/d ln V was on average 1.0 eV from the measured one and its dE/dP 7 meV per GPa, though a soft crystal's error per GPa can be many times that, and those tests say nothing of a magnet's slopes."}, "notes": ["The remaining notes are on the crystal's structure and ground state.", "r²SCAN can choose the wrong magnetic order, or give one to a crystal that really has none."], "caution": "Some of these results are doubtful; see the notes after them.", "structure": {"cell": {"a": 16.39, "b": 4.715, "c": 10.679, "beta": 127.7}, "sites": [["Cu", "4a", 0, 0.0124, 0], ["Cu", "4a", 0.1235, 0.3026, 0.3952], ["Cu", "4a", 0.3642, 0.2071, 0.1093], ["Rh", "4a", 0.2475, 0.3033, 0.2603], ["F", "4a", 0.0662, 0.0251, 0.9117], ["F", "4a", 0.124, 0.1125, 0.2197], ["F", "4a", 0.1478, 0.4306, 0.5863], ["F", "4a", 0.2298, 0.5244, 0.4076], ["F", "4a", 0.2626, 0.063, 0.1239], ["F", "4a", 0.3402, -0.0379, 0.9274], ["F", "4a", 0.3663, 0.5015, 0.2961], ["F", "4a", 0.44, 0.5243, 0.5956], ["F", "4a", 0.4776, -0.0096, 0.2677]], "relaxed_in": "r²SCAN", "starting_structure": "a calculated one from the Alexandria database"}, "values": {"gap_slope_with_pressure_meV_per_GPa": -29.1, "gap_slope_with_log_volume_eV": 0.97, "least_direct_gap_slope_with_log_volume_eV": 1.13, "log_moment_slope_with_log_volume": 0.08, "hydrostatic_bulk_modulus_GPa": 33.4}, "ground_state": {"method": "r²SCAN", "program": "dft", "energy_above_hull_meV_per_atom": 118, "band_gap_eV": 0.6, "magnetic_order": "antiferromagnetic"}, "notes_on_the_results": {"notes": ["With 2% less and more volume (steps of 0.02 in ln V), and the shape and atoms relaxed, in the same magnetic order, the pressure changes by +0.71 and −0.62 GPa, which is a bulk modulus of 33.4 GPa. Each 1% of volume changes a by 0.05%, b by 0.71% and c by 0.13%, and the angles too.", "The r²SCAN gap changes by −20 meV when squeezed and by +19 meV when stretched, so dE/d ln V is 0.97 eV and dE/dP is −29.1 meV per GPa.", "The least direct gap changes by −24 meV when squeezed and by +22 meV when stretched, so its dE/d ln V is 1.13 eV and its dE/dP is −33.9 meV per GPa.", "The integral of the spin density's size, which is 0.23 μB per atom, changes by −0.17% when squeezed and by +0.16% when stretched, so d ln m/d ln V is 0.08.", "A slope of under 1 eV in the volume is within the method's error, so even its sign is unsure.", "The remaining notes are on the crystal's structure and ground state.", "The crystal's relaxation moved far from the starting structure.", "Without a U, the gap in r²SCAN of a compound with moments on an open d shell can be several times too narrow."]}, "run_times": {"this_property": ["r²SCAN relaxation in a fixed cell, 7 runs (26 atoms, 135 k-points, spin-polarised): from 3.2 min (1 step) to 9.6 min (8 steps) on 16 vCPUs, summing to 46 min.", "r²SCAN single point with band energies, 3 runs (26 atoms, 135 k-points, bands at 69 k-points, spin-polarised): 3.0 to 3.9 min each on 16 vCPUs (Intel Xeon), summing to 10 min.", "Together these used 15 vCPU-hours."]}}